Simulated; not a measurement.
{"formula": "ZnSiO3", "space_group": "C2/c", "property": "phonon spectrum", "method": {"name": "harmonic phonons by finite displacements in r²SCAN", "program": "The DFT code for the forces and phonopy 4.13 for the interpolation, with our own scripts for the force constants and sums", "known_error": "In our tests of r²SCAN on insulators without moments, the highest optical frequency at Γ, without any longitudinal shift, was typically 1.3% from the measured one (91 crystals) and the entropy at 298 K 1.2% (62), with nine in ten within about 6 and 4%, but one soft polar mode was 30% too low."}, "notes": ["The force constants are from frozen waves at 6 distinct wavevectors, on a superlattice that is at least 10 Å across.", "The LO–TO splitting is from Born charges and ε∞ found by perturbation theory with r²SCAN.", "The optical frequencies at Γ are without the shift of the longitudinal modes.", "The sums over the modes are given whether or not the crystal survives to each temperature, and leave out anharmonicity and thermal expansion.", "An instability between the calculated wavevectors could be missed, as could a weak one to a uniform strain.", "The Debye temperature is that of a Debye spectrum with the same mean frequency, and can lie far from the usual one, which rests on the sound waves.", "The dispersion's lines are in the reciprocal axes of the conventional cell, and run from Γ up to the wave that doubles the primitive cell. A point with * is interpolated, which is least sure for the lowest branches, and can make a real mode imaginary. At ζ = 0 the longitudinal modes have their shift for that direction.", "Wavevectors q are in the reciprocal axes of the conventional cell.", "The remaining notes are on the crystal's structure and ground state.", "The measured crystal that matches it was made under high pressure, and may be only metastable at normal pressure.", "The gap in r²SCAN is typically 20 to 30% too narrow, by our tests."], "values": {"has_imaginary_modes": false, "highest_frequency_cm-1": 1125, "optical_frequencies_at_gamma_cm-1": [97, 105, 107, 118, 125, 129, 136, 139, 141, 153, 160, 195, 209, 227, 232, 234, 250, 259, 282, 290, 305, 306, 315, 336, 338, 355, 362, 392, 420, 430, 431, 453, 471, 482, 487, 518, 533, 538, 539, 554, 555, 627, 661, 776, 784, 837, 855, 895, 933, 968, 975, 984, 999, 1011, 1016, 1060, 1067], "highest_longitudinal_frequency_at_gamma_cm-1": 1125, "frequencies_at_zone_boundary_cm-1": {"q = (1, 0, 0)": [50, 88, 90, 93, 99, 105, 112, 132, 139, 143, 146, 150, 153, 162, 165, 203, 220, 224, 258, 262, 269, 280, 286, 292, 303, 328, 345, 355, 361, 363, 418, 426, 426, 433, 451, 457, 479, 503, 504, 515, 535, 549, 556, 559, 638, 661, 774, 787, 875, 882, 899, 937, 949, 966, 966, 1011, 1016, 1060, 1084, 1090], "q = (1/2, 1/2, 0)": [64, 74, 81, 82, 91, 114, 115, 125, 129, 136, 143, 153, 160, 166, 190, 206, 207, 230, 245, 257, 263, 282, 290, 301, 304, 321, 334, 356, 359, 369, 399, 416, 427, 443, 464, 466, 481, 492, 519, 519, 538, 539, 559, 561, 636, 662, 779, 782, 855, 865, 920, 943, 958, 968, 990, 1011, 1016, 1030, 1069, 1108], "q = (1/2, 1/2, 1/2)": [71, 75, 92, 97, 115, 120, 130, 135, 150, 155, 165, 167, 185, 188, 200, 208, 225, 230, 245, 263, 269, 276, 294, 305, 308, 309, 320, 332, 370, 384, 391, 402, 422, 441, 450, 455, 477, 507, 511, 535, 540, 547, 563, 574, 683, 686, 702, 708, 872, 878, 905, 915, 950, 954, 992, 1001, 1065, 1067, 1087, 1089], "q = (0, 0, 1/2)": [78, 78, 96, 96, 108, 108, 125, 125, 166, 166, 175, 175, 186, 186, 196, 196, 222, 222, 262, 262, 269, 269, 292, 292, 318, 318, 321, 321, 377, 377, 393, 393, 428, 428, 447, 447, 499, 499, 533, 533, 543, 543, 571, 571, 682, 682, 704, 704, 882, 882, 900, 900, 963, 963, 987, 987, 1063, 1063, 1097, 1097], "q = (1, 0, 1/2)": [85, 85, 101, 101, 102, 102, 124, 124, 155, 155, 168, 168, 190, 190, 203, 203, 230, 230, 258, 258, 282, 282, 293, 293, 310, 310, 321, 321, 373, 373, 396, 396, 436, 436, 464, 464, 483, 483, 510, 510, 548, 548, 573, 573, 678, 678, 710, 710, 876, 876, 905, 905, 965, 965, 991, 991, 1067, 1067, 1082, 1082]}, "dispersion_cm-1": {"(ζ, 0, 0)": {"ζ = 0": [0, 0, 0, 97, 106, 107, 118, 125, 130, 136, 139, 141, 153, 160, 209, 218, 227, 234, 243, 250, 259, 284, 305, 306, 315, 320, 336, 346, 355, 362, 392, 420, 430, 431, 453, 471, 483, 487, 518, 533, 538, 539, 554, 555, 646, 661, 776, 784, 837, 855, 933, 957, 968, 984, 999, 1011, 1016, 1060, 1061, 1067], "ζ = 1/2*": [56, 62, 81, 94, 100, 106, 110, 116, 133, 135, 142, 152, 153, 162, 197, 213, 218, 225, 243, 255, 260, 285, 293, 299, 324, 324, 330, 342, 363, 371, 405, 414, 434, 437, 451, 474, 481, 482, 511, 530, 534, 540, 556, 560, 644, 661, 775, 785, 852, 867, 918, 951, 963, 970, 981, 1011, 1016, 1059, 1074, 1080], "ζ = 1": [50, 88, 90, 93, 99, 105, 112, 132, 139, 143, 146, 150, 153, 162, 165, 203, 220, 224, 258, 262, 269, 280, 286, 292, 303, 328, 345, 355, 361, 363, 418, 426, 426, 433, 451, 457, 479, 503, 504, 515, 535, 549, 556, 559, 638, 661, 774, 787, 875, 882, 899, 937, 949, 966, 966, 1011, 1016, 1060, 1084, 1090]}, "(0, ζ, 0)": {"ζ = 0": [0, 0, 0, 97, 105, 107, 118, 125, 129, 136, 139, 153, 154, 173, 195, 227, 232, 234, 250, 252, 259, 282, 290, 305, 306, 318, 336, 338, 361, 362, 392, 425, 430, 431, 453, 482, 484, 504, 518, 533, 538, 554, 555, 555, 627, 661, 779, 784, 855, 867, 895, 933, 968, 975, 984, 1011, 1016, 1017, 1067, 1125], "ζ = 1/2*": [54, 68, 79, 89, 103, 111, 116, 118, 124, 137, 143, 149, 158, 166, 181, 215, 225, 228, 254, 260, 261, 284, 291, 295, 307, 310, 342, 353, 362, 362, 401, 420, 425, 434, 457, 473, 490, 492, 521, 521, 536, 541, 558, 560, 632, 662, 779, 783, 867, 871, 896, 939, 954, 972, 977, 1011, 1016, 1041, 1064, 1116], "ζ = 1": [50, 88, 90, 93, 99, 105, 112, 132, 139, 143, 146, 150, 153, 162, 165, 203, 220, 224, 258, 262, 269, 280, 286, 292, 303, 328, 345, 355, 361, 363, 418, 426, 426, 433, 451, 457, 479, 503, 504, 515, 535, 549, 556, 559, 638, 661, 774, 787, 875, 882, 899, 937, 949, 966, 966, 1011, 1016, 1060, 1084, 1090]}, "(0, 0, ζ)": {"ζ = 0": [0, 0, 0, 97, 106, 107, 118, 125, 129, 136, 139, 141, 153, 160, 196, 209, 227, 232, 234, 250, 259, 285, 291, 305, 306, 315, 336, 339, 355, 362, 392, 420, 431, 433, 453, 471, 487, 518, 529, 533, 538, 539, 554, 601, 630, 661, 776, 784, 837, 855, 907, 933, 968, 977, 984, 999, 1016, 1060, 1067, 1118], "ζ = 1/4*": [55, 60, 91, 97, 108, 120, 121, 130, 141, 148, 162, 168, 176, 183, 191, 201, 210, 224, 227, 254, 259, 273, 279, 293, 319, 324, 331, 337, 353, 377, 401, 414, 426, 434, 451, 472, 501, 501, 517, 526, 536, 552, 554, 594, 642, 669, 737, 757, 861, 870, 898, 929, 958, 969, 988, 993, 1039, 1069, 1073, 1113], "ζ = 1/2": [78, 78, 96, 96, 108, 108, 125, 125, 166, 166, 175, 175, 186, 186, 196, 196, 222, 222, 262, 262, 269, 269, 292, 292, 318, 318, 321, 321, 377, 377, 393, 393, 428, 428, 447, 447, 499, 499, 533, 533, 543, 543, 571, 571, 682, 682, 704, 704, 882, 882, 900, 900, 963, 963, 987, 987, 1063, 1063, 1097, 1097]}}, "density_of_states": {"bin_width_cm-1": 100, "percent_of_modes": [6, 18, 15, 11, 12, 11, 3, 3, 4, 8, 8, 1]}, "mean_frequency_cm-1": 461, "mean_frequency_by_element_cm-1": {"Zn": 179, "Si": 590, "O": 512}, "debye_temperature_of_the_mean_frequency_K": 885, "widest_gap_cm-1": 50, "branch_groups": [{"branches": 44, "range_cm-1": [0, 611], "kinetic_energy_percent": {"O": 59, "Zn": 27, "Si": 14}}, {"branches": 4, "range_cm-1": [627, 787], "kinetic_energy_percent": {"Si": 53, "O": 46}}, {"branches": 12, "range_cm-1": [837, 1125], "kinetic_energy_percent": {"O": 70, "Si": 30}}], "zero_point_energy_meV_per_atom": 85.7, "vibrational_free_energy_meV_per_atom": {"50 K": 86, "100 K": 84, "200 K": 76, "298 K": 62, "600 K": -14, "1000 K": -167}, "vibrational_entropy_J_per_K_mol_atoms": {"50 K": 1.1, "100 K": 4.2, "200 K": 11.0, "298 K": 17.0, "600 K": 30.7, "1000 K": 42.4}, "isochoric_heat_capacity_J_per_K_mol_atoms": {"50 K": 2.6, "100 K": 6.8, "200 K": 13.0, "298 K": 16.8, "600 K": 21.9, "1000 K": 23.7}, "isochoric_specific_heat_at_298_K_J_per_g_K": 0.593, "mean_on_site_force_constant_N_per_m": {"Zn": 174, "Si": 733, "O": 331}, "rms_displacement_along_one_axis_at_298_K_Å": {"Zn": 0.09, "Si": 0.069, "O": 0.089}, "rms_displacement_along_one_axis_at_0_K_Å": {"Zn": 0.044, "Si": 0.041, "O": 0.056}, "rms_displacement_by_axis_at_298_K_Å": {"Zn": {"a": 0.099, "b": 0.1, "c": 0.076}, "Si": {"a": 0.068, "b": 0.076, "c": 0.064}, "O": {"a": 0.086, "b": 0.099, "c": 0.082}}}, "measured": ["Measured: heat capacity 84.8 J/(mol K) (monoclinic, 298 K).", "Measured: heat capacity 84.8 J/(mol K), or 17 J/(K·mol of atoms) (monoclinic, 298 K).", "Measured: standard entropy 89.5 J/(mol K) (monoclinic, 298 K)."], "structure": {"cell": {"a": 9.8, "b": 9.204, "c": 5.294, "beta": 111.73}, "sites": [["Zn", "4e", 0, 0.109, 0.25], ["Zn", "4e", 0, 0.7661, 0.25], ["Si", "8f", 0.1976, 0.4154, 0.2334], ["O", "8f", 0.1207, 0.2606, 0.1253], ["O", "8f", 0.1231, 0.0865, 0.644], ["O", "8f", 0.1448, 0.4735, 0.4737]], "relaxed_in": "r²SCAN", "starting_structure": "a calculated one from the Materials Project"}, "ground_state": {"method": "r²SCAN", "program": "dft", "energy_above_hull_meV_per_atom": 28, "magnetic_order": "none"}, "notes_on_the_results": {"notes": ["The zone's boundary is listed only where a wave doubles the cell. The softest mode there has 61% of its kinetic energy on O, 22% on Zn and 17% on Si. O moves furthest.", "The remaining notes are on the crystal's structure and ground state.", "The crystal's relaxation began in space group P2_1/c with 40 atoms in the primitive cell, and ended within 0.03 Å of the higher symmetry of space group C2/c."]}, "run_times": {"this_property": ["r²SCAN single point, 33 runs (20 atoms, 64 k-points): 23 to 42 s each on 4 vCPUs (AMD EPYC), summing to 15 min.", "r²SCAN single point, 106 runs (40 atoms, 32 k-points): 13 to 23 s each on 16 vCPUs (AMD EPYC), summing to 30 min.", "r²SCAN DFPT permittivity and Born charges with their ground state (20 atoms, 45 k-points, further k-points of its own for the field's response): 18 s on 16 vCPUs (AMD EPYC).", "phonopy, phonon spectrum and thermal properties from given force constants (20 atoms): 7 s on 4 vCPUs (AMD EPYC).", "phonopy, phonon density of states from given force constants (20 atoms): 4 s on 4 vCPUs (AMD EPYC).", "phonopy, phonon dispersion from given force constants (20 atoms): 2 s on 4 vCPUs (AMD EPYC).", "Together these used 9.1 vCPU-hours."]}}